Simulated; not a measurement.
{"formula": "V4OF11", "space_group": "P1", "property": "band gap and magnetic moments under pressure", "method": {"name": "r²SCAN+U (U = 1 eV on V), from cells of slightly less and more volume with the shape and atoms relaxed, at 0 K", "program": "dft", "known_error": "In our tests of r²SCAN on nine mostly stiff crystals without moments, the gap's dE/d ln V was on average 1.0 eV from the measured one and its dE/dP 7 meV per GPa, though a soft crystal's error per GPa can be many times that, and those tests say nothing of a magnet's slopes."}, "notes": ["The remaining notes are on the crystal's structure and ground state.", "In our tests on five chlorides and bromides, the gap in r²SCAN with a U was up to 1.5 eV too narrow. We have tested no fluoride, whose gap may be several eV too narrow.", "r²SCAN+U can choose the wrong magnetic order, or give one to a crystal that really has none."], "caution": "Some of these results are doubtful; see the notes after them.", "structure": {"cell": {"a": 5.106, "b": 5.336, "c": 7.325, "alpha": 85.84, "beta": 89.45, "gamma": 89.97}, "sites": [["V", "1a", 0, 0, 0], ["V", "1a", 0.0016, 0.0005, 0.502], ["V", "1a", 0.5019, 0.5004, -0.0003], ["V", "1a", 0.5124, 0.5006, 0.4781], ["O", "1a", 0.589, 0.5004, 0.259], ["F", "1a", 0.1208, 0.0021, 0.7541], ["F", "1a", 0.19, 0.3098, 0.4484], ["F", "1a", 0.1886, 0.6907, 0.0507], ["F", "1a", 0.307, 0.8102, 0.4453], ["F", "1a", 0.3135, 0.195, 0.0575], ["F", "1a", 0.3997, 0.4986, 0.7393], ["F", "1a", 0.6859, 0.8058, 0.9397], ["F", "1a", 0.6967, 0.1936, 0.5599], ["F", "1a", 0.8086, 0.6924, 0.5577], ["F", "1a", 0.8103, 0.3082, 0.9456], ["F", "1a", 0.8816, 0.9976, 0.2482]], "relaxed_in": "r²SCAN+U (U = 1 eV on V)", "starting_structure": "a calculated one from the Materials Project"}, "values": {"gap_slope_with_pressure_meV_per_GPa": -15.6, "gap_slope_with_log_volume_eV": 0.4, "least_direct_gap_slope_with_log_volume_eV": null, "log_moment_slope_with_log_volume": 0.03, "hydrostatic_bulk_modulus_GPa": 25.4}, "ground_state": {"method": "r²SCAN+U", "program": "dft", "energy_above_hull_meV_per_atom": 2, "band_gap_eV": 1.3, "magnetic_order": "ferromagnetic"}, "notes_on_the_results": {"notes": ["With 2% less and more volume (steps of 0.02 in ln V), and the shape and atoms relaxed, in the same magnetic order, the pressure changes by +0.55 and −0.47 GPa, which is a bulk modulus of 25.4 GPa. Each 1% of volume changes a by 0.50%, b by 0.15% and c by 0.31%, and the angles too.", "The r²SCAN+U gap changes by −7 meV when squeezed and by +8 meV when stretched, so dE/d ln V is 0.40 eV and dE/dP is −15.6 meV per GPa.", "The least direct gap is given no slope, since the cell folds the bands of a smaller one.", "The integral of the spin density's size, which is 0.48 μB per atom, changes by −0.07% when squeezed and by +0.06% when stretched, so d ln m/d ln V is 0.03. The net moment doesn't change.", "A slope of under 1 eV in the volume is within the method's error, so even its sign is unsure."]}, "run_times": {"this_property": ["r²SCAN+U relaxation in a fixed cell, 9 runs (16 atoms, 200 k-points, spin-polarised): from 63 s (1 step) to 5.2 min (5 steps) on 16 vCPUs (AMD EPYC), summing to 33 min.", "r²SCAN+U single point with band energies, 3 runs (16 atoms, 200 k-points, spin-polarised): from 50 s (bands at 97 k-points) to 75 s (bands at 74 k-points) on 16 vCPUs (AMD EPYC), summing to 3.2 min.", "Together these used 9.7 vCPU-hours."]}}